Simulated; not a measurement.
{"formula": "Na2MgPuS4", "space_group": "P2/m", "property": "effective masses", "method": {"name": "r²SCAN without spin–orbit coupling or phonons, as the bare bands' conductivity masses, averaged over each edge's carriers at 300 K", "program": "The DFT code and BoltzTraP2 26.3.1"}, "notes": ["A carrier's mass is the harmonic mean over directions.", "The distance to the next band is the least at one k-point, among the states within 0.1 eV of the edge.", "The moments are held in their order, which a real crystal may have lost at 300 K. Another order, even of nearly the same energy, can halve or double a heavy mass.", "In reality an actinide's 5f bands are much changed by spin–orbit coupling and by correlation, which are left out, so the figures for any edge that is made of them are only a rough guide.", "The remaining notes are on the crystal's structure and ground state.", "A partly filled 5f shell has several states in r²SCAN, and a calculation can end in one that is up to 0.1 eV per atom above the lowest, with another gap and another ranking of the magnetic orders.", "r²SCAN puts the filled 5f levels of plutonium too high and the empty ones too low, so the real gap may be much wider than r²SCAN's.", "r²SCAN can choose the wrong magnetic order, or give one to a crystal that really has none."], "caution": "Some of these results are doubtful; see the notes after them.", "structure": {"cell": {"a": 6.615, "b": 3.949, "c": 6.955, "beta": 108.64}, "sites": [["Na", "1a", 0, 0, 0], ["Na", "1e", 0.5, 0.5, 0], ["Mg", "1f", 0, 0.5, 0.5], ["Pu", "1g", 0.5, 0, 0.5], ["S", "2m", 0.238, 0, 0.7197], ["S", "2n", 0.255, 0.5, 0.2747]], "relaxed_in": "r²SCAN", "starting_structure": "a calculated one from the Alexandria database"}, "values": {"electron_mass_mₑ": 14, "electron_masses_by_direction_mₑ": {"at 13° from c": 8.8, "along b": 15, "at 13° from the normal to the bc plane": 30}, "electron_density_of_states_mass_mₑ": 11, "effective_density_of_conduction_states_at_300_K_per_cm3": 9.2e+20, "distance_to_the_next_conduction_band_of_its_spin_eV": 0.0, "hole_mass_mₑ": 3.8, "hole_masses_by_direction_mₑ": {"at 10° from a": 1.7, "at 10° from the normal to the ab plane": 7.4, "along b": 17}, "hole_density_of_states_mass_mₑ": 4.1, "effective_density_of_valence_states_at_300_K_per_cm3": 2.1e+20, "distance_to_the_next_valence_band_of_its_spin_eV": 0.17}, "ground_state": {"method": "r²SCAN", "program": "dft", "energy_above_hull_meV_per_atom": 20, "magnetic_order": "antiferromagnetic"}, "notes_on_the_results": {"notes": ["The gap of these bands, 0.93 eV, is well under HSE06's, 1.96, so their edges may be other states than the real ones, or have other shapes.", "The magnetic cell is twice as large as the crystal's primitive cell. That folds the bands, so the next band can be the same one, brought from another wavevector.", "The remaining notes are on the crystal's structure and ground state.", "The ground state's moments on plutonium are the spins alone, without the orbital moments that spin–orbit coupling brings. The real moments on plutonium, and their order, may be quite different, or they may vanish."], "on_the_method": {"known_error": "We have no test on magnets or on bands as narrow as its electrons' and holes', whose masses depend strongly on the functional, and whose real carriers often hop as small polarons."}}, "run_times": {"this_property": ["r²SCAN single point with band energies, 4 runs (16 atoms, 120 k-points, spin-polarised): from 48 s (bands at 320 k-points) to 2.0 min (bands at 251 k-points) on 16 vCPUs, summing to 5.7 min.", "BoltzTraP2, band interpolation and Boltzmann transport (16 atoms, 12 bands, 266 irreducible k-points): 6 s on 4 vCPUs (Intel Xeon).", "Together these used 92 vCPU-minutes."]}}